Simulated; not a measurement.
{"formula": "Rb2AuI", "space_group": "R-3m", "property": "Mössbauer parameters", "of": {"nucleus": "197Au"}, "method": {"name": "r²SCAN+rVV10", "program": "dft", "known_error": "Those of linear gold(I) were 11 to 38% too small, and those of square-planar gold(III) up to 1.9 mm/s off, most of all where the measured one is near zero."}, "notes": ["Spin–orbit coupling is left out, which can move the gradients at and beside Au and I. In our tests it moved some heavy elements' by next to nothing, and Bi's in Bi₂Se₃ by over half.", "The line was fitted to shifts from −1.47 to +2.45 mm/s, so one outside that range may be further off.", "The remaining notes are on the crystal's structure and ground state.", "In our tests on compounds of Rh, Ir, Pd, Pt or Au with oxygen or a halogen, the gap in r²SCAN+rVV10 was typically 30 to 50% narrower than HSE06's, which may itself be too wide.", "With spin–orbit coupling a gap in r²SCAN+rVV10 is usually too narrow, so it needn't be nearer the real one than the gap without."], "values": {"sites": {"Au": {"isomer_shift_mm_per_s": null, "quadrupole_splitting_mm_per_s": -0.14, "Vzz_1e21_V_per_m2": -1.32, "asymmetry": 0, "Vzz_axis": "along c"}}}, "structure": {"cell": {"a": 5.006, "c": 24.561}, "sites": [["Rb", "6c", 0, 0, 0.2551], ["Au", "3a", 0, 0, 0], ["I", "3b", 0, 0, 0.5]], "relaxed_in": "r²SCAN+rVV10", "starting_structure": "a calculated one from the Alexandria database"}, "ground_state": {"method": "r²SCAN+rVV10", "program": "dft", "energy_above_hull_meV_per_atom": 63, "magnetic_order": "none"}, "notes_on_the_results": {"notes": ["The parameters are for atoms at rest. Velocities are for the γ ray of 77.3 keV. The splitting has the sign of eQVzz, for the ground level's tabulated quadrupole moment Q of +547 mb (Stone, IAEA, INDC(NDS)-0833, 2021).", "At Au the isomer shift comes out as +8.47 mm/s.", "By Löwdin's projections in the DFT code, Au's d orbitals hold 9.97 electrons, and dxy + dx²−y² − (dxz + dyz)/2 − dz² is 0.00, with z along the axis of Vzz. These counts move charge from anions to cations, so they compare only between sites with like neighbours, and to about 0.03 electron. A positive imbalance makes Vzz more positive, but uneven p orbitals, which aren't counted, often outweigh it.", "The isomer shift is against a source in Pt, from the density at the nucleus by a straight line that is fitted to the measured shifts of 12 sites. It misses those by nearly a fifth of their range, so the shift isn't given as a value."]}, "run_times": {"this_property": ["r²SCAN+rVV10 single point with electric field gradients (4 atoms, 256 k-points): 14 s on 4 vCPUs (Intel Xeon).", "r²SCAN+rVV10 single point (4 atoms, 256 k-points): 16 s on 4 vCPUs (Intel Xeon).", "Together these used 2.0 vCPU-minutes."]}}